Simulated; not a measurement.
{"formula": "Ba6Sr8Ca", "space_group": "R-3", "property": "relaxed structure and formation energy", "method": {"name": "r²SCAN", "program": "dft", "known_error": "On alloys and other crystals with few anions or none in our tests, it missed measured formation enthalpies by 0.05 eV per atom and volumes by 1.5% on average. Its competing phases and elements may have used any of our builds. Put on one zero, their energies agreed within 0.13 meV per atom in nine of ten, but about one magnetic run in fifty ended in another state."}, "notes": ["A learned potential took the relaxation's first steps, and DFT finished it. No distortion of lower symmetry was looked for, except any that an order of spins or orbitals brings, so the crystal may be unstable against one.", "The hull is built from a list of measured and predicted phases of these elements, in the same method. Most of those were relaxed by a learned potential and then loosely by DFT, which in a few left the potential's cell as it was.", "A label such as Sr1 counts that element's sites, in the structure's order.", "The formation energy is relative to bcc Ba, fcc Sr (ferromagnetic in r²SCAN, unlike the real metal; the moments lower that metal by about 8 meV per Sr atom) and fcc Ca.", "Our list of phases has no other structure of this formula, so none was compared.", "r²SCAN can choose the wrong magnetic order, or give one to a crystal that really has none."], "caution": "Some of these results are doubtful; see the notes after them.", "structure": {"cell": {"a": 10.907, "c": 26.48}, "sites": [["Ba", "18f", 0.0221, 0.2522, 0.7097], ["Sr", "6c", 0, 0, 0.4243], ["Sr", "18f", 0.0541, 0.8012, 0.1331], ["Ca", "3a", 0, 0, 0]], "relaxed_in": "r²SCAN", "before_relaxation": {"source": "a calculated one from the Alexandria database", "space_group": "R-3", "cell": {"a": 10.765, "c": 26.133}, "sites": [["Ba", "18f", 0.0222, 0.2497, 0.7081], ["Sr", "6c", 0, 0, 0.4236], ["Sr", "18f", 0.0545, 0.8006, 0.1324], ["Ca", "3a", 0, 0, 0]]}}, "values": {"formation_energy_eV_per_atom": 0.014, "energy_above_hull_meV_per_atom": 29, "cohesive_energy_eV_per_atom": 1.9, "band_gap_eV": 0.05, "gap_is_direct": false, "least_direct_gap_eV": 0.08, "density_g_per_cm3": 2.86, "volume_Å3_per_atom": 60.63, "magnetic_order": "antiferromagnetic", "kind_of_order_is_decided_in_this_method": true, "net_moment_μB_per_formula_unit": 0.0, "dimensions_of_bonding": 3, "is_polar": false, "nearest_neighbours_Å": {"Sr–Sr": 4.01, "Ba–Sr": 4.21, "Ba–Ca": 4.23}, "neighbours": {"Ba": "6 Sr at 4.21 to 4.92 Å, 1 Ca at 4.23 Å and 5 Ba (1 at 4.24, 2 at 4.57 and 2 at 4.67 Å)", "Sr1": "4 Sr (1 at 4.01 and 3 at 4.14 Å) and 6 Ba (3 at 4.42 and 3 at 4.57 Å)", "Sr2": "7 Sr at 4.14 to 4.93 Å, 4 Ba (3 at 4.21 to 4.36 and 1 at 4.92 Å) and 1 Ca at 4.33 Å", "Ca": "6 Ba at 4.23 Å and 6 Sr at 4.33 Å [icosahedron]"}, "lowest_mixture_of_other_formulas": [{"formula": "BaSr", "space_group": "C2/m", "share_of_atoms": 0.8, "formation_energy_eV_per_atom": -0.016, "structure_is_by_analogy": true}, {"formula": "Sr2Ca", "space_group": "P-3m1", "share_of_atoms": 0.2, "formation_energy_eV_per_atom": -0.01, "structure_is_from": "our own calculations"}], "energy_above_that_mixture_meV_per_atom": 29}, "notes_on_the_results": {"notes": ["The band gap is indirect, from a point near k = (0.32, −0.14, 1.31) to the zone-boundary point k = (0, 0.5, 1). At their nearest, the two edges' k-points lie 0.22 Å⁻¹ apart. The least direct gap lies at a point near k = (0.34, −0.13, 1.33). Here k is in the reciprocal axes of the conventional cell.", "In r²SCAN, a gap as narrow as this crystal's is often half the real one, or less."]}, "run_times": {"relaxation_and_ground_state": ["The learned potential PET-MAD, first guess at the structure, which DFT may not use (15 atoms): 14 s on 4 vCPUs (AMD EPYC).", "r²SCAN single point, 2 runs (15 atoms): 17 s (50 k-points, light settings) and 1.8 min (16 k-points, spin-polarised) on 4 vCPUs (AMD EPYC).", "r²SCAN single point, 9 runs (spin-polarised, light settings): from 30 s (15 atoms, 50 k-points) to 5.7 min (30 atoms, 32 k-points) on 16 vCPUs (AMD EPYC), summing to 18 min.", "r²SCAN relaxation, 5 runs (15 atoms, spin-polarised): from 74 s (3×3×3 k-mesh, 6 steps) to 5.0 min (5×5×5 k-mesh, 5 steps) on 16 vCPUs (AMD EPYC), summing to 13 min.", "r²SCAN single point (30 atoms, 32 k-points, spin-polarised, light settings): 13 min on 16 vCPUs (AMD EPYC).", "r²SCAN single point with band energies, 3 runs (15 atoms, 50 k-points, spin-polarised): from 1.7 min (bands at 44 k-points) to 2.1 min (bands at 45 k-points) on 16 vCPUs (AMD EPYC), summing to 5.6 min.", "Together these used 14 vCPU-hours."]}}